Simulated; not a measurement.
{"formula": "KCd(CO3)2", "space_group": "C2/c", "property": "magnetic ground state among collinear orders", "method": {"name": "r²SCAN", "program": "dft", "known_error": "On oxides and halides that come out as metals without a U in our tests, it told rightly whether a magnet has a net moment or is an antiferromagnet in 25 of 44, and gave moments to 32 of 38 that have no magnetic order. Its competing phases and elements may have used any of our builds. Put on one zero, their energies agreed within 0.13 meV per atom in nine of ten, but about one magnetic run in fifty ended in another state."}, "notes": ["The moments are spins alone, and a site's is that within a sphere whose radius is about 0.4 of its atom's shortest bond.", "A label such as O1 counts that element's sites, in the structure's order.", "r²SCAN can give a metal moments that are too large, or that the real one lacks, and can choose the wrong order."], "caution": "Some of these results are doubtful; see the notes after them.", "structure": {"cell": {"a": 8.949, "b": 9.716, "c": 6.73, "beta": 108.97}, "sites": [["K", "4e", 0, 0.1053, 0.25], ["Cd", "4e", 0, 0.6604, 0.25], ["C", "8f", 0.2246, 0.3959, 0.2219], ["O", "8f", 0.1166, 0.3205, 0.1012], ["O", "8f", 0.1399, 0.1543, 0.6778], ["O", "8f", 0.2031, 0.4762, 0.7485]], "relaxed_in": "r²SCAN", "starting_structure": "a calculated one from the Alexandria database"}, "values": {"magnetic_order": "ferromagnetic", "kind_of_order_is_decided_in_this_method": false, "net_moment_μB_per_formula_unit": 1.0, "magnetisation_T": 0.084, "site_moments_μB": {"O1": 0.11, "O2": 0.11, "O3": 0.11}, "spin_polarisation_at_fermi_level_percent": -100, "whole_band_gap_of_the_insulating_spin_eV": 4.93, "list_of_orders": [{"order": "parallel spins", "energy_meV_per_magnetic_atom": 0}, {"order": "no moments", "energy_meV_per_magnetic_atom": 19.2}]}, "ground_state": {"method": "r²SCAN", "program": "dft", "energy_above_hull_meV_per_atom": 78}, "notes_on_the_results": {"notes": ["A rougher run with slight opposed spins ended close enough in energy to parallel spins that those may not be the lowest, so the kind of order isn't decided.", "By their coarse meshes of k-points, the list's energies can be several meV off.", "The polarisation is averaged over about 0.1 eV, and is negative since it favours the minority spin.", "This is the lowest state found from eight collinear starts. The list's distances and energies, per O, are from rougher runs with fewer k-points, on the structure relaxed from parallel spins. With the two compared states relaxed and with the full k-points, the best other state lies 18.2 meV per O higher. One rougher run, whose opposed spins are slight within the atomic spheres, ended 6.8 meV per O above parallel spins, and isn't counted among the other states. So parallel spins may lead by less or not at all.", "It is a half-metal, with its gap in the majority spin. The crystal's carriers and moments are those of holes in its anions' p bands. A functional without exact exchange spreads such holes too far, and so can a hybrid on the same symmetric structure. A real crystal would probably trap them, on single anions or in bonds between two, and not be a magnetic metal."]}}